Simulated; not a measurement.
{"formula": "Cs2Cd2SnTe4", "space_group": "C2/m", "property": "effective masses", "method": {"name": "r²SCAN+rVV10 without spin–orbit coupling or phonons, as the bare bands' conductivity masses, averaged over each edge's carriers at 300 K", "program": "The DFT code and BoltzTraP2 26.3.1", "known_error": "In our tests against HSE06 with spin–orbit coupling, r²SCAN's mean masses were 8% off for the electrons of 12 semiconductors and 13% off for the holes of nine, which were mostly too light."}, "notes": ["A carrier's mass is the harmonic mean over directions.", "The distance to the next band is the least at one k-point, among the states within 0.1 eV of the edge.", "Spin–orbit coupling on its heavy atoms can change the masses markedly.", "Coordinates of k are in the reciprocal axes of the conventional cell.", "The remaining notes are on the crystal's structure and ground state.", "Without spin–orbit coupling, a narrow gap in r²SCAN+rVV10 of a compound of Sb, Te, Hg or Tl can be too wide as well as too narrow."], "values": {"electron_mass_mₑ": 0.4, "electron_masses_by_direction_mₑ": {"at 4° from a": 0.21, "along b": 0.41, "at 4° from the normal to the ab plane": 8.5}, "electron_density_of_states_mass_mₑ": 0.75, "effective_density_of_conduction_states_at_300_K_per_cm3": 1.6e+19, "conduction_bottom_at": "zone-boundary point k = (0, 0, 0.5)", "distance_to_the_next_conduction_band_eV": 0.38, "hole_mass_mₑ": 0.85, "hole_masses_by_direction_mₑ": {"along b": 0.43, "at 8° from c": 0.99, "at 8° from the normal to the bc plane": 5.5}, "hole_density_of_states_mass_mₑ": 2.0, "effective_density_of_valence_states_at_300_K_per_cm3": 7.3e+19, "valence_top_at": "near k = (1, 0.22, −0.5)", "distance_to_the_next_valence_band_eV": 0.85}, "structure": {"cell": {"a": 17.202, "b": 4.672, "c": 8.894, "beta": 108.55}, "sites": [["Cs", "4i", 0.129, 0, 0.5559], ["Cd", "4i", 0.3313, 0, 0.0256], ["Sn", "2a", 0, 0, 0], ["Te", "4i", 0.2001, 0, 0.1752], ["Te", "4i", 0.4877, 0, 0.241]], "relaxed_in": "r²SCAN+rVV10", "starting_structure": "a calculated one from the Alexandria database"}, "ground_state": {"method": "r²SCAN+rVV10", "program": "dft", "energy_above_hull_meV_per_atom": 19, "magnetic_order": "none"}, "run_times": {"this_property": ["r²SCAN+rVV10 single point with band energies, 6 runs (9 atoms, 36 k-points): from 6 s (bands at 50 k-points) to 27 s (bands at 320 k-points) on 16 vCPUs (Intel Xeon), summing to 1.9 min.", "BoltzTraP2, band interpolation and Boltzmann transport (9 atoms, 3 bands, 810 irreducible k-points): 24 s on 4 vCPUs (Intel Xeon).", "Together these used 33 vCPU-minutes."]}}